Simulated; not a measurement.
{"formula": "KLi2BO3", "space_group": "Pnma", "property": "refractive index and optical absorption", "method": {"name": "r²SCAN by independent particles, moved to HSE06's gap, without excitons, local fields, phonons or spin–orbit coupling", "program": "dft", "known_error": "In our tests on 54 crystals with direct gaps over 1.2 eV, it missed the refractive index measured below the gap by 3% on average, while Abbe numbers were about a quarter too high, and absorption near the edge was often only half the measured."}, "notes": ["The remaining notes are on the crystal's structure and ground state.", "The gap in r²SCAN is typically 20 to 30% too narrow, by our tests."], "structure": {"cell": {"a": 7.924, "b": 6.382, "c": 6.433}, "sites": [["K", "4c", 0.0061, 0.25, 0.1042], ["Li", "8d", 0.1402, 0.0398, 0.5344], ["B", "4c", 0.3454, 0.25, 0.8292], ["O", "4c", 0.4621, 0.25, 0.9924], ["O", "8d", 0.2111, 0.5597, 0.2571]], "relaxed_in": "r²SCAN", "starting_structure": "a measured one from the Crystallography Open Database"}, "values": {"refractive_index_at_long_wavelengths": 1.55, "electronic_permittivity": 2.41, "refractive_index_at_589_nm": 1.56, "refractive_index_at_589_nm_by_polarisation": {"along a": 1.55, "along b": 1.58, "along c": 1.56}, "birefringence_at_long_wavelengths": 0.033, "birefringence_at_589_nm": 0.034, "abbe_number": 65, "onset_of_direct_absorption_at_1_per_μm_eV": 6.71, "onset_above_band_gap_eV": 0.74, "onset_of_direct_absorption_at_10_per_μm_eV": 8.06, "direct_absorption_at_589_nm_per_μm": 0, "efficiency_of_an_ideal_solar_cell_0.5_μm_thick_by_direct_absorption_percent": 0.0}, "ground_state": {"method": "r²SCAN", "program": "dft", "energy_above_hull_meV_per_atom": 0, "magnetic_order": "none"}, "notes_on_the_results": {"notes": ["Every transition is moved up by 1.06 eV, which makes the least direct gap 5.98 eV, as in HSE06. That is also its band gap, to within 0.02 eV.", "The transition across r²SCAN's least direct gap, at Γ, is forbidden or nearly so: its Kane energy 2|p|²/m is under 0.01 eV. No transition at that point up to 3.0 eV higher has a mean Kane energy of 1 eV.", "Direct absorption that is under 1 per μm, but can still matter in a thick piece, begins at the least direct gap of 5.98 eV.", "Some polarisation reaches 1 per μm at 6.39 eV, and at 7.04 eV all of them do, a spread of 0.66 eV. By axis, it is first reached at 6.80 eV along a, 6.39 eV along b and 7.04 eV along c.", "Up to 13 eV, the mean ε₂, smoothed, has peaks of 2.9 at 9.8 eV and 2.1 at 12.6 eV.", "The onsets share the error of HSE06's gap. In our tests on crystals other than halides to which it gave 4 to 6 eV, HSE06 missed 14 measured band gaps by 0.4 eV on average, nearly always too narrow, and 28 edges of absorption by as much, either way."]}, "run_times": {"this_property": ["HSE06 single point with band energies (28 atoms, 3×3×3 k-mesh, bands at 7 k-points): 27 s on 16 vCPUs (AMD EPYC).", "r²SCAN single point with independent-particle optics, 2 runs (28 atoms, 54 k-points): 17 s (1 k-point for the optics, 49 empty bands) and 5.2 min (75 empty bands) on 4 vCPUs (AMD EPYC).", "Together these used 29 vCPU-minutes."]}}